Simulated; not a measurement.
{"formula": "Bi4Nb2O11", "space_group": "P-1", "property": "refractive index and optical absorption", "method": {"name": "r²SCAN by independent particles, moved to HSE06's gap, without excitons, local fields, phonons or spin–orbit coupling", "program": "dft", "known_error": "In our tests on 54 crystals with direct gaps over 1.2 eV, it missed the refractive index measured below the gap by 3% on average, while Abbe numbers were about a quarter too high, and absorption near the edge was often only half the measured."}, "notes": ["If p, d or f levels of Bi form a band edge, spin–orbit coupling mixes them, which can brighten a weak or forbidden transition, though not one that parity forbids, and can shrink the spread between polarisations.", "The onsets share the error of HSE06's gap. In our tests on 25 oxides of early transition metals to which it gave 2 to 4 eV, HSE06 missed the measured gap, mostly an edge of absorption, by 0.4 eV on average, and was usually too wide."], "structure": {"cell": {"a": 6.627, "b": 7.693, "c": 9.901, "alpha": 79.13, "beta": 89.81, "gamma": 89.76}, "sites": [["Bi", "2i", 0.075, 0.0537, 0.3165], ["Bi", "2i", 0.1247, 0.551, 0.3332], ["Bi", "2i", 0.2495, 0.8715, 0.0228], ["Bi", "2i", 0.2659, 0.3763, 0.0211], ["Nb", "2i", 0.4021, 0.1932, 0.6919], ["Nb", "2i", 0.41, 0.6935, 0.6834], ["O", "2i", 0.0415, 0.0907, 0.1041], ["O", "2i", 0.1027, 0.6125, 0.1187], ["O", "2i", 0.1314, 0.6517, 0.6703], ["O", "2i", 0.1333, 0.2612, 0.6492], ["O", "2i", 0.2819, 0.8523, 0.264], ["O", "2i", 0.2804, 0.2736, 0.2618], ["O", "2i", 0.3431, 0.945, 0.7128], ["O", "2i", 0.3902, 0.1754, 0.8935], ["O", "2i", 0.4128, 0.6353, 0.9024], ["O", "2i", 0.4876, 0.4525, 0.6854], ["O", "2i", 0.4923, 0.7819, 0.5001]], "relaxed_in": "r²SCAN", "starting_structure": "a guess, made by putting other elements into another crystal's structure, and relaxing or resizing it with learned potentials"}, "values": {"refractive_index_at_long_wavelengths": 2.36, "electronic_permittivity": 5.56, "refractive_index_at_589_nm": 2.46, "refractive_index_at_589_nm_by_polarisation": {"at 41° from c": 2.42, "at 28° from b": 2.46, "at 49° from a": 2.48}, "birefringence_at_long_wavelengths": 0.051, "birefringence_at_589_nm": 0.057, "abbe_number": 19, "onset_of_direct_absorption_at_1_per_μm_eV": 3.61, "onset_above_band_gap_eV": 0.13, "onset_of_direct_absorption_at_10_per_μm_eV": 4.24, "direct_absorption_at_589_nm_per_μm": 0, "efficiency_of_an_ideal_solar_cell_0.5_μm_thick_by_direct_absorption_percent": 0.8}, "ground_state": {"method": "r²SCAN", "program": "dft", "energy_above_hull_meV_per_atom": 0, "magnetic_order": "none"}, "notes_on_the_results": {"notes": ["Every transition is moved up by 0.81 eV, which makes the least direct gap 3.52 eV, as in HSE06. The band gap in HSE06 is 3.48 eV, and without phonons nothing is absorbed between the two.", "The transition across r²SCAN's least direct gap, at Γ, is forbidden or nearly so: its Kane energy 2|p|²/m is under 0.01 eV. The first transition at that point whose mean Kane energy is 1 eV or more lies 0.76 eV higher.", "Some polarisation reaches 1 per μm at 3.56 eV, and at 4.03 eV all of them do, a spread of 0.47 eV. The first polarisation lies at 44° from c and the last at 11° from a, 85° apart.", "Up to 11 eV, the mean ε₂, smoothed, has a peak of 9.2 at 5.5 eV.", "The remaining notes are on the crystal's structure and ground state.", "Without spin–orbit coupling, a wide gap in r²SCAN of an oxide of Bi is typically within about 10% of the measured edge of absorption."]}, "run_times": {"this_property": ["HSE06 single point with band energies (34 atoms, 18 k-points, bands at 2 k-points): 58 s on 16 vCPUs (AMD EPYC).", "r²SCAN single point with independent-particle optics, 2 runs (34 atoms, 36 k-points): 21 s (1 k-point for the optics, 74 empty bands) and 11 min (125 empty bands) on 16 vCPUs (AMD EPYC).", "Together these used 3.4 vCPU-hours."]}}